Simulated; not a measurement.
{"formula": "Na8SnSi6O18", "space_group": "R-3m", "property": "Bader charges", "method": {"name": "r²SCAN, with Bader's analysis of the density", "program": "our DFT code", "known_error": "In our tests on over 100 crystals, our DFT code's and VASP's mean charges of an element differed by 0.01 e in the median, and by about 0.3 e at most, in perchlorates, where our DFT code's match a calculation with all the electrons."}, "notes": ["Sites are numbered by element in the order of the structure's list, and are given only where an element's atoms differ by 0.05 e or more.", "A Bader charge is not an oxidation state: in a salt it's usually smaller, and in an alloy it also counts how the atoms share the space.", "Our own script averages the atoms' charges, and gives any maximum of the density on a bond between two like atoms of a non-metal or metalloid to those atoms.", "The values leave out spin–orbit coupling.", "The remaining notes are on the crystal's structure and ground state.", "The gap in r²SCAN is typically 20 to 30% too narrow, by our tests."], "values": {"mean_charges_e": {"Na": 0.89, "Sn": 2.7, "Si": 3.32, "O": -1.65}, "charges_of_unlike_sites_e": {"O1": -1.72, "O2": -1.57, "O3": -1.66}, "mean_basin_volumes_Å3": {"Na": 8.2, "Sn": 9.7, "Si": 2.8, "O": 16.8}}, "structure": {"cell": {"a": 10.195, "c": 13.205}, "sites": [["Na", "6c", 0, 0, 0.2433], ["Na", "9d", 0.5, 0, 0.5], ["Na", "9e", 0.5, 0, 0], ["Sn", "3a", 0, 0, 0], ["Si", "18h", 0.1522, 0.8478, 0.5692], ["O", "18g", 0.2578, 0, 0.5], ["O", "18h", 0.0894, 0.9106, 0.099], ["O", "18h", 0.1125, 0.8875, 0.6761]], "relaxed_in": "r²SCAN", "starting_structure": "a calculated one from the Materials Project"}, "ground_state": {"method": "r²SCAN", "program": "our DFT code", "energy_above_hull_meV_per_atom": 0, "magnetic_order": "none"}, "run_times": {"this_property": ["Our DFT code, r²SCAN single point with Bader charges (33 atoms, 108 k-points): 14 s on 16 vCPUs (AMD EPYC)."]}}